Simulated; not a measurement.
{"material": "amorphous La₀.₇Mg₀.₃O₁.₃₅ on GaN", "family": "amorphous insulators on GaN and silicon carbide", "design": {"channel": "GaN", "host": "La", "guest": "Mg", "share": 0.3, "nitrogen": 0}, "what": "one periodic stack of amorphous La₀.₇Mg₀.₃O₁.₃₅ and GaN(0001), with two interfaces", "formula": "Ga120La30Mg13H18N120O67", "method": "Quenched from the melt with the learned potential PET-MAD, and partly relaxed in r²SCAN with the channel's inner planes held. The barriers use this stack's line-up, HSE06 edges for the channel, and dielectric-dependent PBE0 edges for the vibrating glass. The channel is two mirrored halves, whose backs are capped with hydrogen and face each other across a gap.", "check_against_measurements": {"summary": "Barriers for holes were compared with 18 photoemission values from three groups, mostly of simple oxides on GaN. A change of insulator within one group's values was 0.63 eV off, against 1.03 eV for predicting no change, but among the metal oxides alone it was hardly better than predicting no change. Barriers for electrons failed the same check (1.6 eV off, no better than no change), and oxynitrides, the interface's own dipole and the other properties are unchecked.", "properties": {"barrier for holes": {"bar": "missed, with an error in a change of 0.63 eV, where 0.5 was allowed and predicting no change gives 1.03", "least_change_taken_as_resolved": "0.65 eV"}}, "failed": {"barrier for electrons": "an error in a change of 1.63 eV, against a bar of 0.50 and 1.60 for predicting no change"}}, "known_limit": "Against 12 measured cases on GaN and SiC, ten of this method's conduction edges were within about 0.8 eV, as often high as low. MgO's was about 3 eV too low, and that of an oxide of Al and Ti 1.5 eV too high. So a change in the barrier for electrons between insulators was no better than predicting none.", "caveats": ["By our own rule, a cell is partly crystallised if its cations' strongest Bragg peak is over half a perfect crystal's. Glassy ones have 0.15 to 0.4 of it, and some lie between.", "The hybrid's gaps of these glasses can miss those of real films by about 2 eV either way. Silica's is 9.9 eV against a measured 8.9 (Afanas'ev and Stesmans, 2000), and MgO's barriers on GaN are 2.3 eV for holes and 0.1 for electrons, against a measured 1.2 and 2.8 (Supardan and colleagues, 2019)."], "against_photoemission": "This very pair wasn't compared. In the check's La₂O₃ on GaN, the barrier for holes is 0.97 eV below one group's measured value. This design may miss by another amount.", "quench_ps": 13.8, "partly_crystallised": false, "strongest_bragg_peak_of_the_cations": 0.393, "barriers_ev": {"electrons": 1.589, "holes": 0.445}, "r2scan_gap_at_one_k_point_ev": 1.953, "largest_force_left_ev_angstrom": 0.124, "structure_from_learned_potential": {"lattice_angstrom": [[9.567, 5.524, 0.0], [-9.567, 5.524, 0.0], [0.0, 0.0, 47.102]], "sites_fractional": [["Ga", 0.0029, 0.4922, 0.5986], ["Ga", 0.1645, 0.8304, 0.5973], ["Ga", 0.9972, 0.9968, 0.5967], ["Ga", 0.1799, 0.3374, 0.5946], ["Ga", 0.3325, 0.6674, 0.5876], ["Ga", 0.3352, 0.1704, 0.5887], ["Ga", 0.5091, 0.5218, 0.5959], ["Ga", 0.6534, 0.8115, 0.5938], ["Ga", 0.5028, 0.0048, 0.5968], ["Ga", 0.6695, 0.3403, 0.5977], ["Ga", 0.84, 0.6629, 0.5949], ["Ga", 0.8245, 0.1599, 0.5958], ["N", 0.1648, 0.6655, 0.582], ["N", 0.3326, 0.9995, 0.5829], ["N", 0.1646, 0.1632, 0.5813], ["N", 0.339, 0.5052, 0.5799], ["N", 0.4999, 0.8364, 0.5817], ["N", 0.5004, 0.3437, 0.5837], ["N", 0.6788, 0.6644, 0.5787], ["N", 0.824, 0.9894, 0.5836], ["N", 0.664, 0.1705, 0.5818], ["N", 0.8397, 0.4962, 0.5822], ["N", 0.0035, 0.8345, 0.5821], ["N", 0.0028, 0.3256, 0.5833], ["Ga", 0.1637, 0.666, 0.54], ["Ga", 0.3328, 0.9978, 0.5403], ["Ga", 0.1645, 0.1656, 0.5396], ["Ga", 0.3341, 0.499, 0.5388], ["Ga", 0.502, 0.8358, 0.5394], ["Ga", 0.503, 0.3369, 0.5405], ["Ga", 0.6687, 0.6663, 0.5388], ["Ga", 0.8324, 0.9988, 0.5412], ["Ga", 0.6668, 0.1678, 0.5408], ["Ga", 0.8342, 0.4993, 0.541], ["Ga", 0.9999, 0.8333, 0.5409], ["Ga", 0.9998, 0.3327, 0.5414], ["N", 0.0, 0.5, 0.527], ["N", 0.1667, 0.8333, 0.527], ["N", 0.0, 0.0, 0.527], ["N", 0.1667, 0.3333, 0.527], ["N", 0.3333, 0.6667, 0.527], ["N", 0.3333, 0.1667, 0.527], ["N", 0.5, 0.5, 0.527], ["N", 0.6667, 0.8333, 0.527], ["N", 0.5, 0.0, 0.527], ["N", 0.6667, 0.3333, 0.527], ["N", 0.8333, 0.6667, 0.527], ["N", 0.8333, 0.1667, 0.527], ["Ga", 0.0, 0.5, 0.4854], ["Ga", 0.1667, 0.8333, 0.4854], ["Ga", 0.0, 0.0, 0.4854], ["Ga", 0.1667, 0.3333, 0.4854], ["Ga", 0.3333, 0.6667, 0.4854], ["Ga", 0.3333, 0.1667, 0.4854], ["Ga", 0.5, 0.5, 0.4854], ["Ga", 0.6667, 0.8333, 0.4854], ["Ga", 0.5, 0.0, 0.4854], ["Ga", 0.6667, 0.3333, 0.4854], ["Ga", 0.8333, 0.6667, 0.4854], ["Ga", 0.8333, 0.1667, 0.4854], ["N", 0.1667, 0.6667, 0.4718], ["N", 0.3333, 1.0, 0.4718], ["N", 0.1667, 0.1667, 0.4718], ["N", 0.3333, 0.5, 0.4718], ["N", 0.5, 0.8333, 0.4718], ["N", 0.5, 0.3333, 0.4718], ["N", 0.6667, 0.6667, 0.4718], ["N", 0.8333, 1.0, 0.4718], ["N", 0.6667, 0.1667, 0.4718], ["N", 0.8333, 0.5, 0.4718], ["N", 0.0, 0.8333, 0.4718], ["N", 1.0, 0.3333, 0.4718], ["Ga", 0.1667, 0.6667, 0.4303], ["Ga", 0.3333, 1.0, 0.4303], ["Ga", 0.1667, 0.1667, 0.4303], ["Ga", 0.3333, 0.5, 0.4303], ["Ga", 0.5, 0.8333, 0.4303], ["Ga", 0.5, 0.3333, 0.4303], ["Ga", 0.6667, 0.6667, 0.4303], ["Ga", 0.8333, 1.0, 0.4303], ["Ga", 0.6667, 0.1667, 0.4303], ["Ga", 0.8333, 0.5, 0.4303], ["Ga", 0.0, 0.8333, 0.4303], ["Ga", 1.0, 0.3333, 0.4303], ["N", 0.0, 0.5, 0.4167], ["N", 0.1667, 0.8333, 0.4167], ["N", 0.0, 0.0, 0.4167], ["N", 0.1667, 0.3333, 0.4167], ["N", 0.3333, 0.6667, 0.4167], ["N", 0.3333, 0.1667, 0.4167], ["N", 0.5, 0.5, 0.4167], ["N", 0.6667, 0.8333, 0.4167], ["N", 0.5, 0.0, 0.4167], ["N", 0.6667, 0.3333, 0.4167], ["N", 0.8333, 0.6667, 0.4167], ["N", 0.8333, 0.1667, 0.4167], ["Ga", 0.0, 0.5, 0.3751], ["Ga", 0.1667, 0.8333, 0.3751], ["Ga", 0.0, 0.0, 0.3751], ["Ga", 0.1667, 0.3333, 0.3751], ["Ga", 0.3333, 0.6667, 0.3751], ["Ga", 0.3333, 0.1667, 0.3751], ["Ga", 0.5, 0.5, 0.3751], ["Ga", 0.6667, 0.8333, 0.3751], ["Ga", 0.5, 0.0, 0.3751], ["Ga", 0.6667, 0.3333, 0.3751], ["Ga", 0.8333, 0.6667, 0.3751], ["Ga", 0.8333, 0.1667, 0.3751], ["N", 0.1667, 0.6667, 0.3615], ["N", 0.3333, 1.0, 0.3615], ["N", 0.1667, 0.1667, 0.3615], ["N", 0.3333, 0.5, 0.3615], ["N", 0.5, 0.8333, 0.3615], ["N", 0.5, 0.3333, 0.3615], ["N", 0.6667, 0.6667, 0.3615], ["N", 0.8333, 1.0, 0.3615], ["N", 0.6667, 0.1667, 0.3615], ["N", 0.8333, 0.5, 0.3615], ["N", 0.0, 0.8333, 0.3615], ["N", 1.0, 0.3333, 0.3615], ["H", 0.3333, 1.0, 0.3399], ["H", 0.1667, 0.1667, 0.3399], ["H", 0.3333, 0.5, 0.3399], ["H", 0.5, 0.8333, 0.3399], ["H", 0.6667, 0.6667, 0.3399], ["H", 0.6667, 0.1667, 0.3399], ["H", 0.8333, 0.5, 0.3399], ["H", 0.0, 0.8333, 0.3399], ["H", 1.0, 0.3333, 0.3399], ["Ga", 0.0115, 0.5032, 0.0022], ["Ga", 0.1665, 0.8348, 0.0106], ["Ga", 0.0003, 0.9974, 0.995], ["Ga", 0.1627, 0.3222, 0.9999], ["Ga", 0.3378, 0.6596, 0.0004], ["Ga", 0.3351, 0.1645, 0.9983], ["Ga", 0.4998, 0.4962, 0.9987], ["Ga", 0.6695, 0.8343, 0.9981], ["Ga", 0.4977, 0.9917, 0.9986], ["Ga", 0.6656, 0.3313, 0.0015], ["Ga", 0.8335, 0.6583, 0.0002], ["Ga", 0.8322, 0.1732, 0.9989], ["N", 0.1758, 0.6713, 0.0153], ["N", 0.3363, 0.0005, 0.0141], ["N", 0.165, 0.1563, 0.0125], ["N", 0.3309, 0.4914, 0.0134], ["N", 0.5017, 0.8291, 0.0133], ["N", 0.4975, 0.3304, 0.0137], ["N", 0.6687, 0.6663, 0.0126], ["N", 0.8376, 0.0037, 0.011], ["N", 0.6608, 0.1606, 0.0134], ["N", 0.8386, 0.4956, 0.0145], ["N", 0.9968, 0.8322, 0.0131], ["N", 0.0013, 0.3317, 0.0141], ["Ga", 0.168, 0.665, 0.057], ["Ga", 0.3374, 0.0039, 0.0561], ["Ga", 0.1661, 0.1645, 0.0542], ["Ga", 0.3331, 0.4982, 0.0549], ["Ga", 0.5008, 0.8331, 0.0548], ["Ga", 0.4993, 0.3334, 0.055], ["Ga", 0.666, 0.6666, 0.0544], ["Ga", 0.8343, 0.0006, 0.0536], ["Ga", 0.6663, 0.1657, 0.0549], ["Ga", 0.8336, 0.4992, 0.0555], ["Ga", 0.9963, 0.8339, 0.0559], ["Ga", 0.9999, 0.3319, 0.0553], ["N", 0.0, 0.5, 0.0687], ["N", 0.1667, 0.8333, 0.0687], ["N", 0.0, 0.0, 0.0687], ["N", 0.1667, 0.3333, 0.0687], ["N", 0.3333, 0.6667, 0.0687], ["N", 0.3333, 0.1667, 0.0687], ["N", 0.5, 0.5, 0.0687], ["N", 0.6667, 0.8333, 0.0687], ["N", 0.5, 0.0, 0.0687], ["N", 0.6667, 0.3333, 0.0687], ["N", 0.8333, 0.6667, 0.0687], ["N", 0.8333, 0.1667, 0.0687], ["Ga", 0.0, 0.5, 0.1103], ["Ga", 0.1667, 0.8333, 0.1103], ["Ga", 0.0, 0.0, 0.1103], ["Ga", 0.1667, 0.3333, 0.1103], ["Ga", 0.3333, 0.6667, 0.1103], ["Ga", 0.3333, 0.1667, 0.1103], ["Ga", 0.5, 0.5, 0.1103], ["Ga", 0.6667, 0.8333, 0.1103], ["Ga", 0.5, 0.0, 0.1103], ["Ga", 0.6667, 0.3333, 0.1103], ["Ga", 0.8333, 0.6667, 0.1103], ["Ga", 0.8333, 0.1667, 0.1103], ["N", 0.1667, 0.6667, 0.1239], ["N", 0.3333, 1.0, 0.1239], ["N", 0.1667, 0.1667, 0.1239], ["N", 0.3333, 0.5, 0.1239], ["N", 0.5, 0.8333, 0.1239], ["N", 0.5, 0.3333, 0.1239], ["N", 0.6667, 0.6667, 0.1239], ["N", 0.8333, 1.0, 0.1239], ["N", 0.6667, 0.1667, 0.1239], ["N", 0.8333, 0.5, 0.1239], ["N", 0.0, 0.8333, 0.1239], ["N", 1.0, 0.3333, 0.1239], ["Ga", 0.1667, 0.6667, 0.1654], ["Ga", 0.3333, 1.0, 0.1654], ["Ga", 0.1667, 0.1667, 0.1654], ["Ga", 0.3333, 0.5, 0.1654], ["Ga", 0.5, 0.8333, 0.1654], ["Ga", 0.5, 0.3333, 0.1654], ["Ga", 0.6667, 0.6667, 0.1654], ["Ga", 0.8333, 1.0, 0.1654], ["Ga", 0.6667, 0.1667, 0.1654], ["Ga", 0.8333, 0.5, 0.1654], ["Ga", 0.0, 0.8333, 0.1654], ["Ga", 1.0, 0.3333, 0.1654], ["N", 0.0, 0.5, 0.179], ["N", 0.1667, 0.8333, 0.179], ["N", 0.0, 0.0, 0.179], ["N", 0.1667, 0.3333, 0.179], ["N", 0.3333, 0.6667, 0.179], ["N", 0.3333, 0.1667, 0.179], ["N", 0.5, 0.5, 0.179], ["N", 0.6667, 0.8333, 0.179], ["N", 0.5, 0.0, 0.179], ["N", 0.6667, 0.3333, 0.179], ["N", 0.8333, 0.6667, 0.179], ["N", 0.8333, 0.1667, 0.179], ["Ga", 0.0, 0.5, 0.2206], ["Ga", 0.1667, 0.8333, 0.2206], ["Ga", 0.0, 0.0, 0.2206], ["Ga", 0.1667, 0.3333, 0.2206], ["Ga", 0.3333, 0.6667, 0.2206], ["Ga", 0.3333, 0.1667, 0.2206], ["Ga", 0.5, 0.5, 0.2206], ["Ga", 0.6667, 0.8333, 0.2206], ["Ga", 0.5, 0.0, 0.2206], ["Ga", 0.6667, 0.3333, 0.2206], ["Ga", 0.8333, 0.6667, 0.2206], ["Ga", 0.8333, 0.1667, 0.2206], ["N", 0.1667, 0.6667, 0.2341], ["N", 0.3333, 1.0, 0.2341], ["N", 0.1667, 0.1667, 0.2341], ["N", 0.3333, 0.5, 0.2341], ["N", 0.5, 0.8333, 0.2341], ["N", 0.5, 0.3333, 0.2341], ["N", 0.6667, 0.6667, 0.2341], ["N", 0.8333, 1.0, 0.2341], ["N", 0.6667, 0.1667, 0.2341], ["N", 0.8333, 0.5, 0.2341], ["N", 0.0, 0.8333, 0.2341], ["N", 1.0, 0.3333, 0.2341], ["H", 0.3333, 1.0, 0.2558], ["H", 0.1667, 0.1667, 0.2558], ["H", 0.3333, 0.5, 0.2558], ["H", 0.5, 0.8333, 0.2558], ["H", 0.6667, 0.6667, 0.2558], ["H", 0.6667, 0.1667, 0.2558], ["H", 0.8333, 0.5, 0.2558], ["H", 0.0, 0.8333, 0.2558], ["H", 1.0, 0.3333, 0.2558], ["Mg", 0.9188, 0.7866, 0.9351], ["Mg", 0.2488, 0.3172, 0.827], ["O", 0.6543, 0.2426, 0.6913], ["O", 0.8686, 0.6632, 0.7498], ["La", 0.5763, 0.4171, 0.8716], ["O", 0.6542, 0.3402, 0.6359], ["O", 0.0793, 0.7868, 0.8118], ["O", 0.3036, 0.8195, 0.7681], ["La", 0.5063, 0.6642, 0.9291], ["La", 0.7685, 0.7842, 0.6595], ["La", 0.979, 0.0489, 0.8515], ["O", 0.6775, 0.3093, 0.8499], ["Mg", 0.0619, 0.5006, 0.7024], ["La", 0.6243, 0.196, 0.8075], ["La", 0.02, 0.2473, 0.6546], ["O", 0.6972, 0.4094, 0.9094], ["O", 0.9601, 0.8158, 0.6826], ["O", 0.7278, 0.6854, 0.9152], ["Mg", 0.9907, 0.6376, 0.6542], ["O", 0.5335, 0.922, 0.8191], ["O", 0.0279, 0.4952, 0.6365], ["O", 0.1399, 0.288, 0.9615], ["O", 0.0444, 0.5454, 0.8552], ["O", 0.1588, 0.4096, 0.6891], ["La", 0.8435, 0.6521, 0.8035], ["O", 0.039, 0.7141, 0.9179], ["O", 0.355, 0.7461, 0.9043], ["O", 0.1934, 0.2725, 0.7852], ["Mg", 0.1781, 0.4535, 0.9421], ["O", 0.4596, 0.965, 0.9601], ["O", 0.8495, 0.6373, 0.9624], ["O", 0.3086, 0.4385, 0.9119], ["La", 0.8007, 0.4179, 0.7395], ["O", 0.6417, 0.5681, 0.6833], ["O", 0.6755, 0.1072, 0.9006], ["O", 0.9268, 0.1103, 0.6954], ["O", 0.5016, 0.0057, 0.6353], ["O", 0.3359, 0.1439, 0.9591], ["Mg", 0.1141, 0.948, 0.6578], ["La", 0.7226, 0.0638, 0.7207], ["Mg", 0.6725, 0.5165, 0.9427], ["La", 0.6558, 0.6436, 0.7318], ["La", 0.0414, 0.7433, 0.8699], ["O", 0.2421, 0.3554, 0.6312], ["O", 0.412, 0.5193, 0.74], ["O", 0.6398, 0.845, 0.7424], ["Mg", 0.4506, 0.0053, 0.7591], ["O", 0.6635, 0.3483, 0.963], ["O", 0.6694, 0.8539, 0.9589], ["Mg", 0.7264, 0.751, 0.8773], ["Mg", 0.6549, 0.1787, 0.6513], ["O", 0.8254, 0.1666, 0.8213], ["O", 0.5083, 0.5032, 0.9599], ["La", 0.5364, 0.9138, 0.8707], ["O", 0.3038, 0.8995, 0.8581], ["O", 0.5566, 0.6689, 0.6248], ["O", 0.6272, 0.6564, 0.7914], ["La", 0.2352, 0.521, 0.8741], ["Mg", 0.5007, 0.6121, 0.8259], ["La", 0.5398, 0.168, 0.9317], ["La", 0.8748, 0.3105, 0.8663], ["O", 0.3009, 0.5573, 0.8219], ["O", 0.7812, 0.947, 0.881], ["O", 0.9051, 0.118, 0.7598], ["O", 0.8193, 0.2043, 0.9603], ["O", 0.1715, 0.0451, 0.7394], ["Mg", 0.7165, 0.4403, 0.6723], ["La", 0.418, 0.1715, 0.7113], ["O", 0.9043, 0.5252, 0.6908], ["O", 0.5303, 0.6813, 0.8658], ["O", 0.261, 0.9831, 0.6844], ["O", 0.0923, 0.9866, 0.8868], ["O", 0.0018, 0.0069, 0.6355], ["La", 0.3774, 0.7095, 0.7338], ["O", 0.9175, 0.9238, 0.8078], ["O", 0.414, 0.144, 0.7787], ["O", 0.0103, 0.4029, 0.7403], ["La", 0.2159, 0.1887, 0.9268], ["O", 0.1942, 0.6984, 0.7043], ["La", 0.8866, 0.4398, 0.9373], ["O", 0.0754, 0.539, 0.9646], ["La", 0.0795, 0.8151, 0.7213], ["O", 0.1554, 0.8147, 0.6362], ["O", 0.8395, 0.6566, 0.6338], ["O", 0.818, 0.4136, 0.7893], ["La", 0.3599, 0.8503, 0.6701], ["O", 0.0306, 0.3923, 0.9081], ["La", 0.2772, 0.7602, 0.8149], ["La", 0.3881, 0.487, 0.6717], ["O", 0.3073, 0.2745, 0.6942], ["O", 0.0909, 0.2935, 0.8509], ["La", 0.1145, 0.229, 0.7265], ["O", 0.2142, 0.1232, 0.8341], ["O", 0.402, 0.1996, 0.8947], ["O", 0.9911, 0.9746, 0.9546], ["O", 0.8027, 0.1541, 0.6344], ["La", 0.7292, 0.9359, 0.7894], ["La", 0.9947, 0.3157, 0.7881], ["La", 0.8157, 0.0393, 0.9323], ["O", 0.4651, 0.9637, 0.7182], ["La", 0.2471, 0.7797, 0.9423], ["O", 0.8056, 0.6644, 0.8531], ["La", 0.4384, 0.3897, 0.7765], ["La", 0.1601, 0.0178, 0.7898], ["O", 0.5845, 0.3985, 0.7403], ["Mg", 0.2782, 0.0605, 0.8671], ["O", 0.4556, 0.4136, 0.8279], ["O", 0.4718, 0.721, 0.6871], ["O", 0.335, 0.6423, 0.9609], ["O", 0.6558, 0.1235, 0.7628]]}, "structure_after_r2scan": {"lattice_angstrom": [[9.567, 5.524, 0.0], [-9.567, 5.524, 0.0], [0.0, 0.0, 47.102]], "sites_fractional": [["Ga", 0.0009, 0.494, 0.5987], ["Ga", 0.1632, 0.8326, 0.598], ["Ga", 0.9957, 0.9994, 0.5969], ["Ga", 0.1786, 0.3393, 0.5955], ["Ga", 0.3337, 0.6688, 0.5895], ["Ga", 0.3343, 0.172, 0.5897], ["Ga", 0.5068, 0.5226, 0.5962], ["Ga", 0.6519, 0.8142, 0.5939], ["Ga", 0.5022, 0.0075, 0.597], ["Ga", 0.6688, 0.3422, 0.5977], ["Ga", 0.8377, 0.6651, 0.5957], ["Ga", 0.8234, 0.1627, 0.5962], ["N", 0.1656, 0.6677, 0.5826], ["N", 0.3315, 0.0013, 0.583], ["N", 0.1644, 0.1658, 0.5816], ["N", 0.3374, 0.506, 0.58], ["N", 0.4988, 0.8388, 0.5817], ["N", 0.4996, 0.3449, 0.5836], ["N", 0.6767, 0.6662, 0.579], ["N", 0.8228, 0.9919, 0.5835], ["N", 0.6633, 0.1727, 0.5817], ["N", 0.8384, 0.4993, 0.5823], ["N", 0.002, 0.8364, 0.5824], ["N", 0.002, 0.3277, 0.5833], ["Ga", 0.1642, 0.6663, 0.5407], ["Ga", 0.3327, 0.9982, 0.5407], ["Ga", 0.1646, 0.166, 0.5401], ["Ga", 0.3339, 0.4994, 0.5392], ["Ga", 0.5012, 0.8356, 0.5398], ["Ga", 0.5026, 0.3369, 0.5408], ["Ga", 0.6688, 0.6665, 0.5392], ["Ga", 0.8322, 0.9991, 0.5415], ["Ga", 0.6667, 0.1681, 0.541], ["Ga", 0.8342, 0.4999, 0.5413], ["Ga", 0.9998, 0.8335, 0.5413], ["Ga", 0.9998, 0.3329, 0.5417], ["N", 0.0, 0.5, 0.527], ["N", 0.1667, 0.8333, 0.527], ["N", 0.0, 0.0, 0.527], ["N", 0.1667, 0.3333, 0.527], ["N", 0.3333, 0.6667, 0.527], ["N", 0.3333, 0.1667, 0.527], ["N", 0.5, 0.5, 0.527], ["N", 0.6667, 0.8333, 0.527], ["N", 0.5, 0.0, 0.527], ["N", 0.6667, 0.3333, 0.527], ["N", 0.8333, 0.6667, 0.527], ["N", 0.8333, 0.1667, 0.527], ["Ga", 0.0, 0.5, 0.4854], ["Ga", 0.1667, 0.8333, 0.4854], ["Ga", 0.0, 0.0, 0.4854], ["Ga", 0.1667, 0.3333, 0.4854], ["Ga", 0.3333, 0.6667, 0.4854], ["Ga", 0.3333, 0.1667, 0.4854], ["Ga", 0.5, 0.5, 0.4854], ["Ga", 0.6667, 0.8333, 0.4854], ["Ga", 0.5, 0.0, 0.4854], ["Ga", 0.6667, 0.3333, 0.4854], ["Ga", 0.8333, 0.6667, 0.4854], ["Ga", 0.8333, 0.1667, 0.4854], ["N", 0.1667, 0.6667, 0.4718], ["N", 0.3333, 1.0, 0.4718], ["N", 0.1667, 0.1667, 0.4718], ["N", 0.3333, 0.5, 0.4718], ["N", 0.5, 0.8333, 0.4718], ["N", 0.5, 0.3333, 0.4718], ["N", 0.6667, 0.6667, 0.4718], ["N", 0.8333, 1.0, 0.4718], ["N", 0.6667, 0.1667, 0.4718], ["N", 0.8333, 0.5, 0.4718], ["N", 0.0, 0.8333, 0.4718], ["N", 1.0, 0.3333, 0.4718], ["Ga", 0.1667, 0.6667, 0.4303], ["Ga", 0.3333, 1.0, 0.4303], ["Ga", 0.1667, 0.1667, 0.4303], ["Ga", 0.3333, 0.5, 0.4303], ["Ga", 0.5, 0.8333, 0.4303], ["Ga", 0.5, 0.3333, 0.4303], ["Ga", 0.6667, 0.6667, 0.4303], ["Ga", 0.8333, 1.0, 0.4303], ["Ga", 0.6667, 0.1667, 0.4303], ["Ga", 0.8333, 0.5, 0.4303], ["Ga", 0.0, 0.8333, 0.4303], ["Ga", 1.0, 0.3333, 0.4303], ["N", 0.0, 0.5, 0.4167], ["N", 0.1667, 0.8333, 0.4167], ["N", 0.0, 0.0, 0.4167], ["N", 0.1667, 0.3333, 0.4167], ["N", 0.3333, 0.6667, 0.4167], ["N", 0.3333, 0.1667, 0.4167], ["N", 0.5, 0.5, 0.4167], ["N", 0.6667, 0.8333, 0.4167], ["N", 0.5, 0.0, 0.4167], ["N", 0.6667, 0.3333, 0.4167], ["N", 0.8333, 0.6667, 0.4167], ["N", 0.8333, 0.1667, 0.4167], ["Ga", 0.0, 0.5, 0.3751], ["Ga", 0.1667, 0.8333, 0.3751], ["Ga", 0.0, 0.0, 0.3751], ["Ga", 0.1667, 0.3333, 0.3751], ["Ga", 0.3333, 0.6667, 0.3751], ["Ga", 0.3333, 0.1667, 0.3751], ["Ga", 0.5, 0.5, 0.3751], ["Ga", 0.6667, 0.8333, 0.3751], ["Ga", 0.5, 0.0, 0.3751], ["Ga", 0.6667, 0.3333, 0.3751], ["Ga", 0.8333, 0.6667, 0.3751], ["Ga", 0.8333, 0.1667, 0.3751], ["N", 0.1667, 0.6667, 0.3615], ["N", 0.3333, 1.0, 0.3615], ["N", 0.1667, 0.1667, 0.3615], ["N", 0.3333, 0.5, 0.3615], ["N", 0.5, 0.8333, 0.3615], ["N", 0.5, 0.3333, 0.3615], ["N", 0.6667, 0.6667, 0.3615], ["N", 0.8333, 1.0, 0.3615], ["N", 0.6667, 0.1667, 0.3615], ["N", 0.8333, 0.5, 0.3615], ["N", 0.0, 0.8333, 0.3615], ["N", 1.0, 0.3333, 0.3615], ["H", 0.3333, 1.0, 0.3399], ["H", 0.1667, 0.1667, 0.3399], ["H", 0.3333, 0.5, 0.3399], ["H", 0.5, 0.8333, 0.3399], ["H", 0.6667, 0.6667, 0.3399], ["H", 0.6667, 0.1667, 0.3399], ["H", 0.8333, 0.5, 0.3399], ["H", 0.0, 0.8333, 0.3399], ["H", 1.0, 0.3333, 0.3399], ["Ga", 0.0086, 0.5034, 0.0022], ["Ga", 0.1659, 0.836, 0.0104], ["Ga", 0.9985, 0.9999, 0.9954], ["Ga", 0.1623, 0.3242, 0.0004], ["Ga", 0.3364, 0.6612, 0.0005], ["Ga", 0.3331, 0.1656, 0.9982], ["Ga", 0.4984, 0.4978, 0.9991], ["Ga", 0.6675, 0.8357, 0.998], ["Ga", 0.4976, 0.9942, 0.9983], ["Ga", 0.6646, 0.332, 0.0012], ["Ga", 0.8319, 0.6598, 0.0006], ["Ga", 0.8322, 0.1747, 0.9989], ["N", 0.174, 0.6717, 0.0153], ["N", 0.3356, 0.0019, 0.0142], ["N", 0.1642, 0.1579, 0.013], ["N", 0.3303, 0.4935, 0.0138], ["N", 0.5001, 0.8308, 0.0134], ["N", 0.4966, 0.3315, 0.0138], ["N", 0.6674, 0.668, 0.013], ["N", 0.8357, 0.0048, 0.0115], ["N", 0.6606, 0.1621, 0.0135], ["N", 0.837, 0.4966, 0.0147], ["N", 0.9964, 0.8338, 0.0133], ["N", 0.0007, 0.3334, 0.0145], ["Ga", 0.168, 0.6651, 0.0567], ["Ga", 0.3374, 0.004, 0.0558], ["Ga", 0.1661, 0.1648, 0.0542], ["Ga", 0.3331, 0.4984, 0.0549], ["Ga", 0.5007, 0.8335, 0.0545], ["Ga", 0.4991, 0.3334, 0.0548], ["Ga", 0.6657, 0.6671, 0.0543], ["Ga", 0.8339, 0.0009, 0.0535], ["Ga", 0.6662, 0.1659, 0.0546], ["Ga", 0.8334, 0.4991, 0.0554], ["Ga", 0.9962, 0.8342, 0.0556], ["Ga", 0.9998, 0.3322, 0.0553], ["N", 0.0, 0.5, 0.0687], ["N", 0.1667, 0.8333, 0.0687], ["N", 0.0, 0.0, 0.0687], ["N", 0.1667, 0.3333, 0.0687], ["N", 0.3333, 0.6667, 0.0687], ["N", 0.3333, 0.1667, 0.0687], ["N", 0.5, 0.5, 0.0687], ["N", 0.6667, 0.8333, 0.0687], ["N", 0.5, 0.0, 0.0687], ["N", 0.6667, 0.3333, 0.0687], ["N", 0.8333, 0.6667, 0.0687], ["N", 0.8333, 0.1667, 0.0687], ["Ga", 0.0, 0.5, 0.1103], ["Ga", 0.1667, 0.8333, 0.1103], ["Ga", 0.0, 0.0, 0.1103], ["Ga", 0.1667, 0.3333, 0.1103], ["Ga", 0.3333, 0.6667, 0.1103], ["Ga", 0.3333, 0.1667, 0.1103], ["Ga", 0.5, 0.5, 0.1103], ["Ga", 0.6667, 0.8333, 0.1103], ["Ga", 0.5, 0.0, 0.1103], ["Ga", 0.6667, 0.3333, 0.1103], ["Ga", 0.8333, 0.6667, 0.1103], ["Ga", 0.8333, 0.1667, 0.1103], ["N", 0.1667, 0.6667, 0.1239], ["N", 0.3333, 1.0, 0.1239], ["N", 0.1667, 0.1667, 0.1239], ["N", 0.3333, 0.5, 0.1239], ["N", 0.5, 0.8333, 0.1239], ["N", 0.5, 0.3333, 0.1239], ["N", 0.6667, 0.6667, 0.1239], ["N", 0.8333, 1.0, 0.1239], ["N", 0.6667, 0.1667, 0.1239], ["N", 0.8333, 0.5, 0.1239], ["N", 0.0, 0.8333, 0.1239], ["N", 1.0, 0.3333, 0.1239], ["Ga", 0.1667, 0.6667, 0.1654], ["Ga", 0.3333, 1.0, 0.1654], ["Ga", 0.1667, 0.1667, 0.1654], ["Ga", 0.3333, 0.5, 0.1654], ["Ga", 0.5, 0.8333, 0.1654], ["Ga", 0.5, 0.3333, 0.1654], ["Ga", 0.6667, 0.6667, 0.1654], ["Ga", 0.8333, 1.0, 0.1654], ["Ga", 0.6667, 0.1667, 0.1654], ["Ga", 0.8333, 0.5, 0.1654], ["Ga", 0.0, 0.8333, 0.1654], ["Ga", 1.0, 0.3333, 0.1654], ["N", 0.0, 0.5, 0.179], ["N", 0.1667, 0.8333, 0.179], ["N", 0.0, 0.0, 0.179], ["N", 0.1667, 0.3333, 0.179], ["N", 0.3333, 0.6667, 0.179], ["N", 0.3333, 0.1667, 0.179], ["N", 0.5, 0.5, 0.179], ["N", 0.6667, 0.8333, 0.179], ["N", 0.5, 0.0, 0.179], ["N", 0.6667, 0.3333, 0.179], ["N", 0.8333, 0.6667, 0.179], ["N", 0.8333, 0.1667, 0.179], ["Ga", 0.0, 0.5, 0.2206], ["Ga", 0.1667, 0.8333, 0.2206], ["Ga", 0.0, 0.0, 0.2206], ["Ga", 0.1667, 0.3333, 0.2206], ["Ga", 0.3333, 0.6667, 0.2206], ["Ga", 0.3333, 0.1667, 0.2206], ["Ga", 0.5, 0.5, 0.2206], ["Ga", 0.6667, 0.8333, 0.2206], ["Ga", 0.5, 0.0, 0.2206], ["Ga", 0.6667, 0.3333, 0.2206], ["Ga", 0.8333, 0.6667, 0.2206], ["Ga", 0.8333, 0.1667, 0.2206], ["N", 0.1667, 0.6667, 0.2341], ["N", 0.3333, 1.0, 0.2341], ["N", 0.1667, 0.1667, 0.2341], ["N", 0.3333, 0.5, 0.2341], ["N", 0.5, 0.8333, 0.2341], ["N", 0.5, 0.3333, 0.2341], ["N", 0.6667, 0.6667, 0.2341], ["N", 0.8333, 1.0, 0.2341], ["N", 0.6667, 0.1667, 0.2341], ["N", 0.8333, 0.5, 0.2341], ["N", 0.0, 0.8333, 0.2341], ["N", 1.0, 0.3333, 0.2341], ["H", 0.3333, 1.0, 0.2558], ["H", 0.1667, 0.1667, 0.2558], ["H", 0.3333, 0.5, 0.2558], ["H", 0.5, 0.8333, 0.2558], ["H", 0.6667, 0.6667, 0.2558], ["H", 0.6667, 0.1667, 0.2558], ["H", 0.8333, 0.5, 0.2558], ["H", 0.0, 0.8333, 0.2558], ["H", 1.0, 0.3333, 0.2558], ["Mg", 0.9135, 0.7917, 0.9359], ["Mg", 0.2349, 0.3295, 0.8268], ["O", 0.6453, 0.2496, 0.6921], ["O", 0.8677, 0.6845, 0.7502], ["La", 0.5563, 0.4301, 0.8723], ["O", 0.6515, 0.344, 0.6356], ["O", 0.0658, 0.7992, 0.8155], ["O", 0.2791, 0.8202, 0.7697], ["La", 0.4969, 0.6625, 0.9286], ["La", 0.7548, 0.7853, 0.6608], ["La", 0.966, 0.0514, 0.8519], ["O", 0.6627, 0.3286, 0.8494], ["Mg", 0.0571, 0.5109, 0.7026], ["La", 0.6177, 0.2374, 0.8051], ["La", 0.0146, 0.2493, 0.6559], ["O", 0.6876, 0.4157, 0.9094], ["O", 0.9486, 0.8283, 0.6837], ["O", 0.7239, 0.6933, 0.9164], ["Mg", 0.9857, 0.6403, 0.654], ["O", 0.505, 0.8382, 0.8234], ["O", 0.0191, 0.4963, 0.6365], ["O", 0.1377, 0.2904, 0.9625], ["O", 0.0365, 0.5549, 0.8568], ["O", 0.1493, 0.4169, 0.6894], ["La", 0.831, 0.6709, 0.8044], ["O", 0.0358, 0.7211, 0.9192], ["O", 0.3477, 0.7498, 0.9045], ["O", 0.1779, 0.2783, 0.785], ["Mg", 0.1679, 0.452, 0.9426], ["O", 0.4586, 0.9732, 0.9601], ["O", 0.8452, 0.641, 0.963], ["O", 0.2978, 0.4376, 0.9126], ["La", 0.808, 0.4498, 0.7392], ["O", 0.6314, 0.5703, 0.6838], ["O", 0.6724, 0.1219, 0.9003], ["O", 0.9106, 0.1236, 0.6967], ["O", 0.5001, 0.012, 0.6353], ["O", 0.3277, 0.1447, 0.9594], ["Mg", 0.1042, 0.9523, 0.6582], ["La", 0.7096, 0.0756, 0.7235], ["Mg", 0.6686, 0.5221, 0.9431], ["La", 0.6499, 0.6587, 0.733], ["La", 0.0318, 0.7523, 0.8705], ["O", 0.2392, 0.3604, 0.6321], ["O", 0.4039, 0.5335, 0.7394], ["O", 0.6268, 0.8531, 0.7429], ["Mg", 0.425, 0.0063, 0.7611], ["O", 0.6612, 0.3509, 0.963], ["O", 0.663, 0.8562, 0.9593], ["Mg", 0.7165, 0.7554, 0.8785], ["Mg", 0.6526, 0.1848, 0.6521], ["O", 0.7885, 0.1675, 0.8232], ["O", 0.5053, 0.5074, 0.9606], ["La", 0.5232, 0.9109, 0.8706], ["O", 0.3063, 0.9129, 0.8566], ["O", 0.5474, 0.6711, 0.6244], ["O", 0.6141, 0.6631, 0.791], ["La", 0.215, 0.5155, 0.8748], ["Mg", 0.4848, 0.6357, 0.8265], ["La", 0.5326, 0.1767, 0.9304], ["La", 0.8472, 0.3087, 0.8665], ["O", 0.2728, 0.5421, 0.822], ["O", 0.766, 0.9487, 0.8819], ["O", 0.8895, 0.1374, 0.7603], ["O", 0.8213, 0.2086, 0.9609], ["O", 0.1598, 0.0557, 0.7399], ["Mg", 0.7091, 0.4465, 0.672], ["La", 0.4112, 0.1855, 0.7134], ["O", 0.8985, 0.5337, 0.6903], ["O", 0.5155, 0.6649, 0.8698], ["O", 0.2539, 0.9983, 0.6846], ["O", 0.0848, 0.9947, 0.8874], ["O", 0.9979, 0.0153, 0.6355], ["La", 0.3653, 0.7194, 0.7347], ["O", 0.9026, 0.9341, 0.808], ["O", 0.3979, 0.1546, 0.7786], ["O", 0.0132, 0.4265, 0.7421], ["La", 0.2057, 0.1896, 0.9268], ["O", 0.1876, 0.7093, 0.7036], ["La", 0.8824, 0.4475, 0.9361], ["O", 0.0669, 0.5383, 0.9648], ["La", 0.0771, 0.8317, 0.7217], ["O", 0.1498, 0.8202, 0.6368], ["O", 0.8335, 0.6607, 0.6344], ["O", 0.8203, 0.4311, 0.7891], ["La", 0.3577, 0.8687, 0.6717], ["O", 0.0206, 0.3882, 0.9087], ["La", 0.2496, 0.7471, 0.816], ["La", 0.3799, 0.4967, 0.6736], ["O", 0.3014, 0.289, 0.6967], ["O", 0.0661, 0.2933, 0.8499], ["La", 0.1017, 0.2397, 0.7283], ["O", 0.2035, 0.1357, 0.8347], ["O", 0.3907, 0.2068, 0.895], ["O", 0.9849, 0.9778, 0.9556], ["O", 0.7995, 0.1596, 0.6345], ["La", 0.7049, 0.9404, 0.7909], ["La", 0.9814, 0.3252, 0.7902], ["La", 0.807, 0.0422, 0.9319], ["O", 0.4475, 0.974, 0.7203], ["La", 0.245, 0.7845, 0.9424], ["O", 0.8022, 0.6813, 0.8538], ["La", 0.4247, 0.4074, 0.7773], ["La", 0.1482, 0.0282, 0.7906], ["O", 0.5853, 0.4125, 0.7443], ["Mg", 0.272, 0.0699, 0.8662], ["O", 0.4455, 0.427, 0.8281], ["O", 0.4701, 0.737, 0.6873], ["O", 0.3283, 0.6431, 0.9614], ["O", 0.6228, 0.0947, 0.7692]]}, "definitions": "The barrier for holes is the channel's valence edge less the insulator's, and that for electrons is the insulator's conduction edge less the channel's. By our own rule, the glass's valence edge passes over one filled level for every 20 anions, which in oxides usually puts it 0.2 to 0.7 eV under the highest, and with nitrogen can put it further. Its conduction edge passes over up to as many empty levels that are spread over fewer than ten atoms.", "run_times": ["r²SCAN and HSE06 on the channel's crystal (4 atoms): 11 s on 16 vCPUs (Intel Xeon).", "melt, quench and vibrations of the glass with PET-MAD, 6 runs (101 atoms): 1,826 to 1,907 s each on 4 vCPUs (AMD EPYC).", "r²SCAN relaxation of the glass in the DFT code, 6 runs (101 atoms): 114 to 884 s each on 16 vCPUs (AMD EPYC, Intel Xeon).", "levels of the glass in the DFT code, once with HSE06 and twice with dielectric-dependent PBE0, 6 runs (101 atoms): 288 to 979 s each on 16 vCPUs (AMD EPYC, Intel Xeon).", "melt and quench of the insulator on the channel with PET-MAD, 10 runs (278 atoms): 1,126 to 1,823 s each on 16 vCPUs (AMD EPYC, Intel Xeon).", "r²SCAN relaxation of the stack in the DFT code, 10 runs (368 atoms): 486 to 1,541 s each on 16 vCPUs (Intel Xeon)."]}